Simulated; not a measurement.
{"material": "amorphous SiO₂/largely crystalline HfO₂ with an oxide layer of 50% Al and 50% Dy, at 3.6×10¹⁴ cations/cm²", "family": "thinner and thicker dipole layers between amorphous silica and largely crystalline hafnia", "design": {"dopant": "Al", "codopant": "Dy", "share": 50, "cations": 4}, "added_cations_1e14_per_cm2": {"Al": 1.81, "Dy": 1.81}, "method": "Learned potentials made this structure. NEP89 quenched the two films, and PET-MAD relaxed them, and then, with every mass set to 25 u, melted the middle of the stack at 5000 K, held it at 3200 K for 4.5 ps, cooled it to 1400 K in 9 ps and then to 100 K, and relaxed it. r²SCAN in our DFT code at 500 eV (PAW, Γ point, dipole correction) then relaxed it for up to 12 steps, towards 0.12 eV/Å. Atoms tagged 0 stayed where the potentials put them, and those tagged 2 moved as one body. The undoped stacks' and crystalline oxides' values were calculated beforehand in our DFT code, with the same PAW files. A threshold shift is the vacuum step of a blank, which is the same stack with a layer of HfO₂, less this stack's. The learned potential is poor for open 4f shells, so it melted Y in place of Dy, and only the DFT relaxation tells the two apart. There Dy is trivalent, with its 4f electrons held in the core, so their levels are left out of the gap. The blank's layer has as many cations as this one. What HSE06 adds to the blank is taken from a blank with eight. No cell was tested for whether bonds still join the silica to the hafnia.", "check_against_measurements": "At this dose the method failed its check. With La, Al and Y, mean shifts from the blank were 0.165 V off, where predicting no shift gives 0.166, though the three came out in the measured order. From the stack with no layer, which wasn't the check's zero, they were 0.05 V off. The measured values were interpolated or scaled from other doses, and the other elements and quantities are unchecked at this one. Measured with Al alone, in other stacks: +40 mV for each 10¹⁴/cm² (Suarez-Segovia et al., IEEE Electron Device Letters), and +0.12 V for 0.56 nm of its oxide (Zheng et al., IEEE Transactions on Electron Devices, 2022). Measured with Dy alone, in other stacks: about −0.25 V from a 1 nm cap, of which an unknown share reached the interface (Van Elshocht et al., Journal of Vacuum Science and Technology B 27, 209, 2009).", "limits": "There is no silicon channel, gate metal or fixed charge, and the layer was put at the interface by hand. The potentials have no explicit long-range electrostatics. PET-MAD's energies favour large dipoles more than r²SCAN's do, so it probably exaggerates differences between layers. The slab's free faces can set its gap. The melt's height is fixed by an assumed volume for each oxide, which the added thickness mostly repeats.", "note": "This is one small glass. Its step scatters from glass to glass by 0.6 to 1.2 V, depending on the layer, so only the mean of many is a prediction. A state's shares are as our DFT code divides it among the atoms, and another division would give other shares.", "caution": "Some of these results are doubtful; see the notes after them.", "zero_of_the_shifts": "The blank only adds HfO₂ to HfO₂, which should shift nothing, yet its vacuum step lies 0.21 ± 0.05 V from that of the stack with no layer, for an unknown cause. So the zero of these shifts is unsure by about that much, and those from the blank were mostly more negative than the measured ones. This layer's mean shift is negative from the blank and positive from the stack with no layer, so the calculation doesn't show which way it moves a threshold.", "threshold_shift_of_all_cells_V": {"mean": -0.112, "standard_error": 0.088, "cells": 124, "mean_from_the_stack_with_no_layer": 0.103}, "r2SCAN": {"vacuum_step_hafnia_less_silica_eV": -1.499, "slab_gap_eV": 4.587, "highest_filled_state_shares": {"Si": 0.0, "O": 0.94, "Hf": 0.05, "Al": 0.0, "Dy": 0.01}, "lowest_empty_state_shares": {"Si": 0.0, "O": 0.4, "Hf": 0.6, "Al": 0.0, "Dy": 0.0}, "threshold_shift_V": 0.487, "largest_force_left_eV_per_angstrom": 0.098, "dopants": {"Al": {"effective_coordination_number": 3.98, "oxygen_bond_angstrom": 1.777, "share_of_its_oxygens_on_Si": 0.25, "share_of_its_oxygens_on_Hf": 0.75}, "Dy": {"effective_coordination_number": 5.15, "oxygen_bond_angstrom": 2.283, "share_of_its_oxygens_on_Si": 0.18, "share_of_its_oxygens_on_Hf": 0.82}}, "Si_O_Si_bridges": 47, "oxygens_on_one_Si": 3, "O_O_bonds": 0}, "structure_from_the_learned_potentials": {"cell_angstrom": [10.5, 10.5, 28.0], "elements": "Si O Si Si Si O O O O Si O O Si O O O O O Si O O Si O O Si Si O Si O Si O O O O Si O O Si O Si O O O Si Si O Si Si Si O Si O O O Si O O O O O O O O Si O O O O O Si O O Hf O Hf O O O O O O Hf O O O Hf Hf O Hf O O Hf Hf Hf O O Hf O Hf O O Hf Hf Hf O Hf O O O Hf O O Hf Hf Hf O O O O O O Hf O O Hf O O O O O O O O O O Hf O O Hf Hf O O O O Al Dy Dy O O O O O Al O", "tags": "0000100111000100000111001101100111011011100001101100001110011011110010002212121222122121222221112111211221222211221221211221112222211111121111111111111111", "positions_angstrom": [[8.664, 9.329, 6.368], [10.185, 8.838, 6.307], [7.684, 6.596, 6.221], [7.259, 2.282, 8.647], [7.204, 8.058, 11.743], [2.057, 10.131, 6.289], [5.978, 1.662, 7.853], [2.914, 5.592, 11.788], [3.678, 7.954, 12.2], [2.764, 2.352, 9.241], [9.453, 3.037, 5.374], [3.985, 9.291, 7.764], [4.941, 5.082, 6.394], [10.375, 0.106, 9.479], [10.035, 4.465, 7.623], [1.264, 8.725, 8.352], [8.048, 9.364, 7.888], [1.68, 3.224, 8.42], [7.469, 8.053, 8.687], [5.888, 7.103, 11.823], [3.746, 7.265, 9.768], [10.029, 0.032, 13.064], [6.226, 5.941, 5.878], [8.746, 0.332, 5.757], [5.214, 4.349, 9.329], [4.324, 6.63, 11.193], [8.416, 2.32, 7.531], [9.334, 0.981, 10.378], [4.134, 3.152, 9.442], [5.539, 1.998, 6.307], [4.389, 0.881, 6.037], [0.46, 6.396, 12.387], [10.426, 8.149, 10.565], [7.88, 1.344, 9.803], [3.386, 0.126, 7.078], [2.197, 2.003, 10.732], [0.72, 5.077, 10.087], [2.026, 5.938, 6.241], [9.112, 0.113, 11.713], [3.49, 9.458, 11.488], [6.718, 3.689, 9.251], [6.88, 1.986, 5.384], [7.811, 8.13, 5.619], [4.512, 8.522, 9.065], [0.859, 4.606, 8.537], [10.105, 2.361, 10.812], [0.957, 2.316, 11.726], [1.22, 8.806, 6.731], [1.287, 5.289, 11.578], [5.053, 5.227, 10.647], [9.922, 4.499, 5.994], [8.8, 5.603, 5.598], [1.813, 5.718, 7.842], [5.887, 7.891, 8.546], [10.14, 7.775, 12.124], [1.229, 3.824, 12.358], [0.7, 1.197, 12.895], [4.932, 5.23, 7.997], [3.539, 5.602, 5.775], [8.967, 0.211, 14.238], [3.713, 0.063, 12.602], [0.9, 5.006, 5.478], [4.615, 9.587, 10.298], [0.789, 9.276, 9.782], [7.745, 8.26, 10.234], [8.573, 7.467, 12.443], [4.967, 3.49, 6.083], [1.839, 7.519, 5.988], [2.044, 9.609, 10.745], [8.409, 1.913, 5.96], [7.998, 6.759, 7.835], [3.024, 1.074, 8.322], [6.224, 5.273, 21.1], [7.335, 3.523, 20.81], [4.716, 0.114, 18.527], [10.057, 0.021, 20.612], [8.788, 1.758, 18.762], [7.666, 1.774, 22.624], [3.503, 1.721, 18.807], [4.857, 1.771, 22.576], [10.056, 3.516, 20.608], [3.559, 0.02, 22.199], [8.65, 5.181, 18.719], [2.087, 0.02, 20.807], [7.337, 0.026, 20.81], [2.071, 2.028, 17.376], [0.972, 1.77, 21.089], [5.979, 3.323, 16.977], [0.974, 8.771, 21.092], [2.415, 8.772, 22.622], [2.414, 1.773, 22.615], [8.812, 3.521, 22.197], [0.974, 5.269, 21.09], [9.799, 3.539, 18.442], [0.722, 5.186, 18.935], [3.184, 3.754, 17.299], [6.224, 8.775, 21.098], [5.654, 5.332, 18.838], [9.935, 6.86, 18.468], [8.474, 3.404, 16.827], [4.808, 0.024, 20.616], [4.586, 7.203, 18.422], [1.696, 5.273, 16.846], [8.811, 0.023, 22.199], [7.668, 5.272, 22.626], [4.731, 3.447, 18.484], [10.109, 1.772, 22.568], [4.858, 5.272, 22.575], [2.086, 7.021, 20.808], [6.221, 1.774, 21.099], [3.008, 6.394, 17.806], [0.67, 3.418, 16.892], [3.56, 7.02, 22.2], [3.557, 3.521, 22.199], [10.14, 0.057, 18.418], [10.054, 7.02, 20.608], [4.858, 8.77, 22.572], [8.242, 7.378, 17.512], [2.415, 5.27, 22.621], [0.167, 9.018, 13.056], [6.076, 1.797, 18.993], [8.814, 7.021, 22.2], [7.668, 8.777, 22.626], [5.986, 0.183, 17.006], [7.38, 1.761, 17.336], [6.897, 8.821, 15.033], [4.806, 7.021, 20.615], [10.11, 5.269, 22.565], [4.806, 3.521, 20.617], [2.087, 3.522, 20.804], [10.11, 8.766, 22.568], [0.274, 6.616, 16.733], [2.152, 5.262, 14.934], [5.661, 7.204, 16.735], [0.783, 1.779, 18.954], [7.052, 8.86, 16.995], [0.287, 8.729, 18.943], [7.336, 7.024, 20.815], [4.218, 0.846, 14.342], [3.379, 4.574, 13.67], [1.149, 0.067, 16.987], [5.96, 8.849, 18.935], [6.137, 0.94, 14.34], [6.723, 9.359, 12.544], [2.685, 9.745, 16.469], [7.192, 5.276, 17.135], [5.028, 7.815, 14.216], [4.867, 5.703, 14.06], [3.646, 2.678, 13.991], [8.536, 10.297, 17.229], [3.542, 9.23, 15.033], [3.406, 0.918, 16.285], [7.301, 10.206, 13.971], [3.505, 9.105, 17.926]]}, "structure_after_r2SCAN": {"cell_angstrom": [10.5, 10.5, 28.0], "elements": "Si O Si Si Si O O O O Si O O Si O O O O O Si O O Si O O Si Si O Si O Si O O O O Si O O Si O Si O O O Si Si O Si Si Si O Si O O O Si O O O O O O O O Si O O O O O Si O O Hf O Hf O O O O O O Hf O O O Hf Hf O Hf O O Hf Hf Hf O O Hf O Hf O O Hf Hf Hf O Hf O O O Hf O O Hf Hf Hf O O O O O O Hf O O Hf O O O O O O O O O O Hf O O Hf Hf O O O O Al Dy Dy O O O O O Al O", "tags": "0000100111000100000111001101100111011011100001101100001110011011110010002212121222122121222221112111211221222211221221211221112222211111121111111111111111", "positions_angstrom": [[8.664, 9.329, 6.368], [10.185, 8.838, 6.307], [7.684, 6.596, 6.221], [7.259, 2.282, 8.647], [7.198, 8.036, 11.75], [2.057, 10.131, 6.289], [5.978, 1.662, 7.853], [2.913, 5.58, 11.793], [3.662, 7.943, 12.191], [2.761, 2.349, 9.244], [9.453, 3.037, 5.374], [3.985, 9.291, 7.764], [4.941, 5.082, 6.394], [10.371, 0.094, 9.474], [10.035, 4.465, 7.623], [1.264, 8.725, 8.352], [8.048, 9.364, 7.888], [1.68, 3.224, 8.42], [7.469, 8.053, 8.687], [5.874, 7.09, 11.839], [3.742, 7.264, 9.761], [10.004, 0.012, 13.059], [6.226, 5.941, 5.878], [8.746, 0.332, 5.757], [5.211, 4.344, 9.326], [4.315, 6.624, 11.187], [8.416, 2.32, 7.531], [9.332, 0.968, 10.373], [4.133, 3.145, 9.441], [5.539, 1.998, 6.307], [4.389, 0.881, 6.037], [0.462, 6.381, 12.387], [10.429, 8.134, 10.56], [7.88, 1.339, 9.798], [3.386, 0.126, 7.078], [2.196, 1.992, 10.735], [0.717, 5.066, 10.089], [2.026, 5.938, 6.241], [9.105, 0.095, 11.702], [3.482, 9.454, 11.497], [6.717, 3.688, 9.247], [6.88, 1.986, 5.384], [7.811, 8.13, 5.619], [4.512, 8.522, 9.065], [0.859, 4.606, 8.537], [10.101, 2.347, 10.812], [0.95, 2.298, 11.726], [1.22, 8.806, 6.731], [1.289, 5.275, 11.578], [5.044, 5.227, 10.64], [9.922, 4.499, 5.994], [8.8, 5.603, 5.598], [1.813, 5.718, 7.842], [5.887, 7.891, 8.546], [10.134, 7.755, 12.117], [1.232, 3.807, 12.358], [0.679, 1.181, 12.897], [4.932, 5.23, 7.997], [3.539, 5.602, 5.775], [8.941, 0.182, 14.233], [3.728, 0.032, 12.638], [0.9, 5.006, 5.478], [4.607, 9.581, 10.305], [0.789, 9.27, 9.784], [7.728, 8.256, 10.238], [8.569, 7.428, 12.426], [4.967, 3.49, 6.083], [1.839, 7.519, 5.988], [2.035, 9.617, 10.758], [8.409, 1.913, 5.96], [7.998, 6.759, 7.835], [3.024, 1.074, 8.322], [6.064, 5.283, 21.14], [7.176, 3.533, 20.849], [4.591, 0.116, 18.564], [9.897, 0.03, 20.652], [8.652, 1.763, 18.805], [7.506, 1.784, 22.663], [3.366, 1.713, 18.839], [4.697, 1.78, 22.615], [9.896, 3.526, 20.648], [3.4, 0.03, 22.238], [8.538, 5.194, 18.744], [1.928, 0.029, 20.846], [7.177, 0.035, 20.85], [1.95, 2.022, 17.407], [0.812, 1.78, 21.129], [5.851, 3.331, 17.032], [0.814, 8.78, 21.131], [2.256, 8.781, 22.661], [2.255, 1.783, 22.655], [8.652, 3.53, 22.236], [0.814, 5.279, 21.13], [9.674, 3.539, 18.474], [0.601, 5.187, 18.966], [3.053, 3.748, 17.35], [6.065, 8.784, 21.138], [5.528, 5.34, 18.876], [9.833, 6.87, 18.494], [8.349, 3.402, 16.872], [4.648, 0.033, 20.655], [4.461, 7.207, 18.449], [1.579, 5.262, 16.858], [8.651, 0.032, 22.238], [7.508, 5.281, 22.666], [4.6, 3.456, 18.525], [9.95, 1.781, 22.608], [4.698, 5.282, 22.614], [1.926, 7.03, 20.848], [6.062, 1.783, 21.139], [2.907, 6.374, 17.818], [0.547, 3.414, 16.926], [3.4, 7.029, 22.24], [3.398, 3.53, 22.238], [10.022, 0.059, 18.448], [9.895, 7.029, 20.648], [4.698, 8.78, 22.611], [8.133, 7.399, 17.572], [2.255, 5.28, 22.66], [0.146, 8.999, 13.051], [5.932, 1.798, 19.031], [8.654, 7.03, 22.239], [7.508, 8.786, 22.665], [5.864, 0.182, 17.041], [7.255, 1.763, 17.383], [6.836, 8.805, 15.071], [4.647, 7.03, 20.655], [9.95, 5.278, 22.605], [4.647, 3.53, 20.656], [1.927, 3.532, 20.843], [9.95, 8.775, 22.607], [0.172, 6.623, 16.758], [2.071, 5.198, 14.95], [5.559, 7.202, 16.772], [0.648, 1.784, 18.983], [6.934, 8.854, 17.035], [0.166, 8.738, 18.99], [7.176, 7.034, 20.855], [4.187, 0.826, 14.393], [3.333, 4.552, 13.703], [1.043, 0.05, 17.023], [5.83, 8.861, 18.971], [6.104, 0.903, 14.39], [6.733, 9.334, 12.567], [2.585, 9.742, 16.484], [7.073, 5.288, 17.182], [4.974, 7.822, 14.209], [4.79, 5.708, 14.112], [3.643, 2.663, 14.015], [8.413, 10.297, 17.27], [3.49, 9.218, 15.074], [3.292, 0.918, 16.301], [7.272, 10.175, 14.009], [3.388, 9.104, 17.948]]}, "notes_on_the_results": {"known_limit": "Where our DFT code holds a lanthanide's 4f shell in the core, it uses pslibrary's PAW files with an added f projector. That projector was set by agreement with VASP, so a repeat in VASP isn't wholly independent. "}, "run_times": ["melt and quench of 2 cells with the learned potential PET-MAD, 64 runs (154 atoms): 1,965 to 4,939 s each on 4 vCPUs (AMD EPYC, Intel Xeon).", "r²SCAN relaxation in our DFT code, 126 runs (154 atoms): 100 to 594 s each on 16 vCPUs (AMD EPYC, Intel Xeon).", "HSE06 single point in our DFT code, 4 runs (154 atoms): 413 to 609 s each on 16 vCPUs (AMD EPYC)."]}